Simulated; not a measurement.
{"formula": "SrLaTi2O6", "space_group": "I-42m", "property": "a calculation that gave no result", "of": {"calculation": "magnetocrystalline anisotropy", "settings": {"functional": "r2SCAN", "self-consistent": false}}, "method": {"name": "magnetocrystalline anisotropy, for the crystal as relaxed in r²SCAN+U (U = 1.4 eV on Ti)", "program": "dft"}, "notes": ["The remaining notes are on the crystal's structure and ground state.", "r²SCAN+U can choose the wrong magnetic order, or give one to a crystal that really has none.", "A U can give moments to a compound with one d electron that really has none, as it does the metal SrVO₃, and VO₂, whose ions really pair."], "caution": "The crystal's structure or ground state is in some doubt; see the notes after the results.", "structure": {"cell": {"a": 5.526, "c": 7.934}, "sites": [["Sr", "2a", 0, 0, 0], ["La", "2b", 0, 0, 0.5], ["Ti", "4d", 0, 0.5, 0.25], ["O", "4c", 0, 0.5, 0], ["O", "8i", 0.207, 0.207, 0.2554]], "relaxed_in": "r²SCAN+U (U = 1.4 eV on Ti)", "starting_structure": "a calculated one, made by putting other elements into a structure from the Materials Project or the Crystallography Open Database and relaxing it with the learned potential PET-OMat"}, "ground_state": {"method": "r²SCAN+U", "program": "dft", "energy_above_hull_meV_per_atom": 11, "magnetic_order": "ferromagnetic"}, "notes_on_the_results": {"notes": ["The anisotropy is not settled, since its moments vanish in this functional.", "The remaining notes are on the crystal's structure and ground state.", "Another structure of this formula, one built by analogy with a form of SrPrMn₂O₆, in space group Pc, lies 7 meV per atom below the crystal.", "The Ti ions lie on a symmetry axis and, by a rough count from the net moment, may have their d level partly filled, and no run started from a Jahn–Teller distortion that alternates from ion to ion. So r²SCAN+U could have missed a gap that needs such a distortion, or an order of the orbitals or charges.", "The crystal comes out as a metal with its U, which suits insulators: a U favours moments, and an order of charges or orbitals that would open a gap can be missed."]}, "run_times": {"this_calculation": ["r²SCAN single point with force-theorem magnetic anisotropy, stopped by an error, 3 runs (10 atoms, 7×7×7 k-mesh, spin-polarised): 61 to 91 s each on 16 vCPUs (AMD EPYC), summing to 3.9 min."]}}